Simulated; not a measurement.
{"formula": "NbN2F5", "space_group": "Imm2", "property": "second-order optical susceptibility", "method": {"name": "r²SCAN perturbation theory to third order, for the electrons at low frequency with the ions held, on the structure from r²SCAN+rVV10", "program": "The DFT code, with our own scripts for the figures over directions", "known_error": "In our tests on 17 crystals with gaps over 1.5 eV in r²SCAN, a main entry was typically 15% from the one measured with infrared light and at worst 3 times it, in NaNO₂, and small entries were far rougher."}, "notes": ["The response has local fields but no excitons, and keeps r²SCAN's own gap, which is about 5.8 eV on its k-mesh, though a mesh can miss the band edges.", "d is half of χ⁽²⁾, in Voigt's notation with x, y and z along a, b and c. Symmetry, and Kleinman's at low frequency, gives the entries that aren't listed, and all change sign in the inverted crystal.", "A powder's d is Kurtz and Perry's root mean square over orientations, which ignores phase matching. The largest d is a size, without its sign.", "Miller's ratio is the powder's d over the cube of the mean linear susceptibility.", "The remaining notes are on the crystal's structure and ground state.", "The gap of a halide in r²SCAN+rVV10 is typically 25 to 35% too narrow, by our tests."], "values": {"powder_d_pm_per_V": 0.4, "largest_d_with_pump_and_harmonic_polarised_alike_pm_per_V": 0.85, "light_polarised_for_that_d": "along c", "d_pm_per_V": {"d33": 0.85, "d31": -0.33, "d32": -0.31}, "refractive_indices_for_light_polarised": {"along a": 1.477, "along b": 1.431, "along c": 1.418}, "miller_ratio_pm_per_V": 0.319}, "structure": {"cell": {"a": 7.185, "b": 8.498, "c": 4.198}, "sites": [["Nb", "2a", 0, 0, 0], ["N", "4c", 0.4239, 0, 0.4026], ["F", "2a", 0, 0, 0.4517], ["F", "8e", 0.1786, 0.152, 0.912]], "relaxed_in": "r²SCAN+rVV10", "starting_structure": "a calculated one from the Alexandria database"}, "ground_state": {"method": "r²SCAN+rVV10", "program": "dft", "energy_above_hull_meV_per_atom": 61, "magnetic_order": "none"}, "run_times": {"this_property": ["r²SCAN DFPT Raman tensors and χ⁽²⁾ with their ground state (8 atoms, 4×4×4 k-mesh, 6×6×6 k-mesh for the density and further k-points of its own for the field's response): 51 s on 16 vCPUs (Intel Xeon)."]}}